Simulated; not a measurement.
{"formula": "Tl3AsO4", "space_group": "P6_3", "property": "Seebeck coefficient against doping and temperature", "of": {"carriers": "electrons"}, "method": {"name": "Boltzmann equation at a constant relaxation time, on HSE06's bands with spin–orbit coupling, as our own script fitted them to its levels and r²SCAN's", "program": "The DFT code and BoltzTraP2 26.3.1", "known_error": "In our only tests with gaps over 1 eV in r²SCAN, on three oxides and TiCoSb, whose gaps reach 2.2 eV, it fell short of all 14 measured coefficients, typically by a third."}, "notes": ["BoltzTraP2 interpolated the bands from 222 k-points that symmetry leaves distinct, and misses further points near the edges by about 2 meV.", "Each mass is that of one parabolic band with as many electrons and the same conductivity or Seebeck coefficient.", "The values without an axis are for grains of all orientations side by side.", "While one sign of carrier conducts, the coefficient depends on how the relaxation time changes with energy, and not on its length. The second set of values has scattering in proportion to the density of states, which in doped crystals missed measurements by more, nearly always falling short, and sometimes had the wrong sign.", "The highest power factor is sought among the dopings of 10¹⁷ to 10²¹ per cm³ that give the coefficient the carriers' own sign, and leave the Fermi level within 0.5 eV of the gap.", "Doping only moves the Fermi level in the static crystal's bands, which is crude at 10²¹ per cm³. Phonon drag and polarons are left out, and whether the crystal can be so doped or so heated isn't calculated.", "The remaining notes are on the crystal's structure and ground state.", "The gap in r²SCAN is typically 20 to 30% too narrow, by our tests."], "values": {"net_doping_per_cm3": [1e+18, 1e+19, 1e+20, 1e+21], "seebeck_coefficient_microvolt_per_K": {"300 K": [-433, -258, -170, -64], "600 K": [-639, -444, -267, -108], "900 K": [-710, -512, -319, -138]}, "seebeck_coefficient_with_scattering_by_density_of_states_microvolt_per_K": {"300 K": [-325, -140, 3, -45], "600 K": [-468, -273, -102, -67], "900 K": [-566, -369, -186, -95]}, "seebeck_coefficient_by_axis_microvolt_per_K": {"a": {"300 K": [-418, -240, -145, -54], "600 K": [-610, -415, -242, -98], "900 K": [-690, -492, -301, -130]}, "c": {"300 K": [-468, -299, -208, -71], "600 K": [-677, -481, -295, -116], "900 K": [-731, -532, -336, -145]}}, "conductivity_over_relaxation_time_1e18_per_ohm_m_s": {"300 K": [0.064, 0.61, 4.9, 35], "600 K": [0.044, 0.43, 4.0, 32], "900 K": [0.036, 0.36, 3.5, 30]}, "conductivity_over_relaxation_time_by_axis_1e18_per_ohm_m_s": {"a": {"300 K": [0.066, 0.63, 4.5, 24], "600 K": [0.037, 0.37, 3.2, 22], "900 K": [0.027, 0.27, 2.6, 20]}, "c": {"300 K": [0.058, 0.58, 5.9, 58], "600 K": [0.057, 0.57, 5.7, 53], "900 K": [0.054, 0.54, 5.3, 50]}}, "fermi_level_above_the_conduction_band_bottom_eV": {"300 K": [-0.05, 0.02, 0.1, 0.22], "600 K": [-0.21, -0.09, 0.04, 0.21], "900 K": [-0.4, -0.22, -0.04, 0.19]}, "conductivity_mass_in_electron_masses": {"300 K": [0.44, 0.46, 0.57, 0.8], "600 K": [0.64, 0.65, 0.7, 0.88], "900 K": [0.78, 0.79, 0.81, 0.94]}, "seebeck_mass_in_electron_masses": {"300 K": [0.62, 0.73, 1.6, 2.2], "600 K": [1.5, 1.6, 1.8, 2.0], "900 K": [1.8, 1.8, 1.8, 1.8]}, "highest_power_factor_over_relaxation_time_1e10_W_per_m_K2_s": {"300 K": 21, "600 K": 43, "900 K": 60}, "doping_at_that_power_factor_per_cm3": {"300 K": 4e+20, "600 K": 5e+20, "900 K": 7e+20}, "seebeck_coefficient_at_that_power_factor_microvolt_per_K": {"300 K": -116, "600 K": -156, "900 K": -171}, "gap_of_these_bands_eV": 3.29}, "structure": {"cell": {"a": 8.737, "c": 5.206}, "sites": [["Tl", "6c", 0.089, 0.3623, 0], ["As", "2b", "1/3", "2/3", 0.4849], ["O", "2b", "1/3", "2/3", 0.1552], ["O", "6c", 0.1249, 0.5253, 0.5853]], "relaxed_in": "r²SCAN", "starting_structure": "a calculated one from the Materials Project"}, "ground_state": {"method": "r²SCAN", "program": "dft", "energy_above_hull_meV_per_atom": 0, "magnetic_order": "none"}, "notes_on_the_results": {"notes": ["The bands are r²SCAN's, corrected by a fit to HSE06's own levels at 36 k-points. Near the edges the fit misses a point that is left out of it by about 2 meV, on average.", "The bands have a gap of 3.29 eV, against a gap of 2.80 eV in r²SCAN with spin–orbit coupling.", "Within 0.3 eV of their bottom, the conduction bands have minima at Γ (one valley), at a point near k = (0.5, 0, 0.36) (6 valleys, in one spin–orbit branch, 0.10 eV higher), at a point near k = (0.5, 0, 0.36) (6 valleys, in one spin–orbit branch, 0.12 eV higher) and at H (2 valleys, 0.24 eV higher). Here k is in the reciprocal axes of the conventional cell. Valleys with a barrier of under 15 meV between them count as one. Where the coupling parts the spins, a valley that is named for a point may lie beside it."]}, "run_times": {"this_property": ["r²SCAN+SOC single point with band energies, 6 runs (16 atoms, 45 k-points): from 16 s (bands at 6 k-points) to 63 s (bands at 72 k-points) on 16 vCPUs (AMD EPYC), summing to 3.9 min.", "Gaussian-process model of a hybrid's correction to the bands, 3 runs: 1 to 2 s each on 4 vCPUs, summing to 4 s.", "HSE06+SOC single point with band energies, 3 runs (16 atoms, 16 k-points, light settings): from 3.1 min (bands at 9 k-points) to 4.2 min (bands at 12 k-points) on 32 vCPUs (AMD EPYC), summing to 11 min.", "BoltzTraP2, band interpolation and Boltzmann transport (16 atoms, 20 bands, 222 irreducible k-points): 4 s on 4 vCPUs (Intel Xeon).", "BoltzTraP2, band interpolation and search for valleys (16 atoms, 20 bands, 222 irreducible k-points): 3 s on 4 vCPUs (Intel Xeon).", "Together these used 6.9 vCPU-hours."]}}